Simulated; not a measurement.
{"formula": "Y3MnAu5", "space_group": "R-3", "property": "shifts of the vibrations at Γ with pressure", "method": {"name": "harmonic modes at Γ, from force constants by displacements in r²SCAN, in cells with 2% less and more volume, with the shape and atoms relaxed, in the same magnetic order", "program": "The DFT code, with our own scripts for the modes and their slopes", "known_error": "In our only test on a metal, Sb, the slope was nearly twice the measured one, while in 14 insulators without moments, half of 62 measured slopes, all under 10 cm⁻¹ per GPa, were met within 0.4."}, "notes": ["A Grüneisen parameter is −d ln ν/d ln V, and a slope is that times the frequency over the bulk modulus, both at zero pressure and 0 K.", "Under 50 cm⁻¹ neither a Grüneisen parameter nor a slope counts as a value, since a small error in the forces can change them much.", "In our tests, two codes' Grüneisen parameters differed by up to 0.15 for lines above 170 cm⁻¹, and mostly by up to 0.4 for those from 90 to 150, and none under 90 was compared. For a line near 90 cm⁻¹ that pressure softens fast, they were −5.9 and −4.4.", "In our tests on 20 non-magnetic metals in r²SCAN, 1.5 times the k-points along each axis changed the highest line's Grüneisen parameter by 3% or less in 18, and by 10 and 14% in the other two.", "The k-points can move a metal's low modes far: in our tests a denser mesh raised one by half in one metal, and made a large imaginary one real in another.", "The values leave out spin–orbit coupling.", "The remaining notes are on the crystal's structure and ground state.", "r²SCAN can give a metal moments that are too large, or that the real one lacks, and can choose the wrong order."], "caution": "Some of these results are doubtful; see the notes after them.", "structure": {"cell": {"a": 8.513, "c": 18.156}, "sites": [["Y", "18f", 0.0104, 0.289, 0.0987], ["Mn", "6c", 0, 0, 0.3462], ["Au", "3a", 0, 0, 0], ["Au", "3b", 0, 0, 0.5], ["Au", "6c", 0, 0, 0.1992], ["Au", "18f", 0.004, 0.3863, 0.9367]], "relaxed_in": "r²SCAN", "starting_structure": "a measured one from the Crystallography Open Database"}, "values": {"highest_mode_slope_cm-1_per_GPa": 3.8, "highest_mode_gruneisen_parameter": 1.97, "least_gruneisen_parameter_of_modes_from_50_cm-1": 1.1, "modes": [{"frequency_cm-1": 32, "symmetry": "Au", "allowed_in": "infrared", "gruneisen_parameter": null, "slope_cm-1_per_GPa": null, "kinetic_energy_and_motion": "Au 77%, Y 21%"}, {"frequency_cm-1": 39, "symmetry": "Eu", "allowed_in": "infrared", "gruneisen_parameter": null, "slope_cm-1_per_GPa": null, "kinetic_energy_and_motion": "Au 96%"}, {"frequency_cm-1": 51, "symmetry": "Eu", "allowed_in": "infrared", "gruneisen_parameter": 2.4, "slope_cm-1_per_GPa": 1.2, "kinetic_energy_and_motion": "Au 91%"}, {"frequency_cm-1": 55, "symmetry": "Eg", "allowed_in": "Raman", "gruneisen_parameter": 1.9, "slope_cm-1_per_GPa": 1.1, "kinetic_energy_and_motion": "Au 92%"}, {"frequency_cm-1": 58, "symmetry": "Au", "allowed_in": "infrared", "gruneisen_parameter": 1.8, "slope_cm-1_per_GPa": 1.0, "kinetic_energy_and_motion": "Au 86%"}, {"frequency_cm-1": 60, "symmetry": "Ag", "allowed_in": "Raman", "gruneisen_parameter": 1.1, "slope_cm-1_per_GPa": 0.7, "kinetic_energy_and_motion": "Au 87%"}, {"frequency_cm-1": 61, "symmetry": "Eu", "allowed_in": "infrared", "gruneisen_parameter": 2.1, "slope_cm-1_per_GPa": 1.3, "kinetic_energy_and_motion": "Au 96%"}, {"frequency_cm-1": 65, "symmetry": "Ag", "allowed_in": "Raman", "gruneisen_parameter": 1.5, "slope_cm-1_per_GPa": 1.0, "kinetic_energy_and_motion": "Au 75%, Y 24%"}, {"frequency_cm-1": 66, "symmetry": "Eg", "allowed_in": "Raman", "gruneisen_parameter": 2.3, "slope_cm-1_per_GPa": 1.5, "kinetic_energy_and_motion": "Au 94%"}, {"frequency_cm-1": 66, "symmetry": "Au", "allowed_in": "infrared", "gruneisen_parameter": 2.6, "slope_cm-1_per_GPa": 1.7, "kinetic_energy_and_motion": "Au 96%"}, {"frequency_cm-1": 69, "symmetry": "Eu", "allowed_in": "infrared", "gruneisen_parameter": 1.9, "slope_cm-1_per_GPa": 1.3, "kinetic_energy_and_motion": "Au 94%"}, {"frequency_cm-1": 70, "symmetry": "Au", "allowed_in": "infrared", "gruneisen_parameter": 2.1, "slope_cm-1_per_GPa": 1.5, "kinetic_energy_and_motion": "Au 97%"}, {"frequency_cm-1": 70, "symmetry": "Ag", "allowed_in": "Raman", "gruneisen_parameter": 1.6, "slope_cm-1_per_GPa": 1.2, "kinetic_energy_and_motion": "Au 91%"}, {"frequency_cm-1": 76, "symmetry": "Eg", "allowed_in": "Raman", "gruneisen_parameter": 2.0, "slope_cm-1_per_GPa": 1.5, "kinetic_energy_and_motion": "Au 85%"}, {"frequency_cm-1": 86, "symmetry": "Au", "allowed_in": "infrared", "gruneisen_parameter": 2.0, "slope_cm-1_per_GPa": 1.8, "kinetic_energy_and_motion": "Au 84%"}, {"frequency_cm-1": 87, "symmetry": "Ag", "allowed_in": "Raman", "gruneisen_parameter": 2.2, "slope_cm-1_per_GPa": 1.9, "kinetic_energy_and_motion": "Au 94%"}, {"frequency_cm-1": 93, "symmetry": "Eu", "allowed_in": "infrared", "gruneisen_parameter": 2.2, "slope_cm-1_per_GPa": 2.0, "kinetic_energy_and_motion": "Au 82%"}, {"frequency_cm-1": 97, "symmetry": "Eg", "allowed_in": "Raman", "gruneisen_parameter": 2.0, "slope_cm-1_per_GPa": 1.9, "kinetic_energy_and_motion": "Au 85%"}, {"frequency_cm-1": 117, "symmetry": "Eg", "allowed_in": "Raman", "gruneisen_parameter": 2.1, "slope_cm-1_per_GPa": 2.5, "kinetic_energy_and_motion": "Y 88%"}, {"frequency_cm-1": 122, "symmetry": "Au", "allowed_in": "infrared", "gruneisen_parameter": 2.5, "slope_cm-1_per_GPa": 3.0, "kinetic_energy_and_motion": "Y 72%, Au 28%"}, {"frequency_cm-1": 124, "symmetry": "Eu", "allowed_in": "infrared", "gruneisen_parameter": 2.4, "slope_cm-1_per_GPa": 2.9, "kinetic_energy_and_motion": "Y 63%, Au 20%, Mn 17%"}, {"frequency_cm-1": 128, "symmetry": "Eu", "allowed_in": "infrared", "gruneisen_parameter": 2.5, "slope_cm-1_per_GPa": 3.2, "kinetic_energy_and_motion": "Y 71%, Au 21%"}, {"frequency_cm-1": 133, "symmetry": "Ag", "allowed_in": "Raman", "gruneisen_parameter": 2.7, "slope_cm-1_per_GPa": 3.6, "kinetic_energy_and_motion": "Y 86%"}, {"frequency_cm-1": 136, "symmetry": "Au", "allowed_in": "infrared", "gruneisen_parameter": 2.5, "slope_cm-1_per_GPa": 3.4, "kinetic_energy_and_motion": "Y 74%, Au 26%"}, {"frequency_cm-1": 136, "symmetry": "Eg", "allowed_in": "Raman", "gruneisen_parameter": 2.4, "slope_cm-1_per_GPa": 3.3, "kinetic_energy_and_motion": "Mn 56%, Y 28%, Au 17%"}, {"frequency_cm-1": 146, "symmetry": "Eu", "allowed_in": "infrared", "gruneisen_parameter": 2.3, "slope_cm-1_per_GPa": 3.5, "kinetic_energy_and_motion": "Y 67%, Mn 23%"}, {"frequency_cm-1": 147, "symmetry": "Ag", "allowed_in": "Raman", "gruneisen_parameter": 2.3, "slope_cm-1_per_GPa": 3.4, "kinetic_energy_and_motion": "Y 80%, Au 19%"}, {"frequency_cm-1": 152, "symmetry": "Eg", "allowed_in": "Raman", "gruneisen_parameter": 2.2, "slope_cm-1_per_GPa": 3.4, "kinetic_energy_and_motion": "Y 80%"}, {"frequency_cm-1": 156, "symmetry": "Eu", "allowed_in": "infrared", "gruneisen_parameter": 2.1, "slope_cm-1_per_GPa": 3.4, "kinetic_energy_and_motion": "Y 49%, Mn 36%, Au 15%"}, {"frequency_cm-1": 160, "symmetry": "Ag", "allowed_in": "Raman", "gruneisen_parameter": 2.2, "slope_cm-1_per_GPa": 3.5, "kinetic_energy_and_motion": "Y 85%"}, {"frequency_cm-1": 161, "symmetry": "Au", "allowed_in": "infrared", "gruneisen_parameter": 2.2, "slope_cm-1_per_GPa": 3.7, "kinetic_energy_and_motion": "Y 79%, Au 19%"}, {"frequency_cm-1": 166, "symmetry": "Eg", "allowed_in": "Raman", "gruneisen_parameter": 2.1, "slope_cm-1_per_GPa": 3.5, "kinetic_energy_and_motion": "Y 73%, Mn 21%"}, {"frequency_cm-1": 188, "symmetry": "Au", "allowed_in": "infrared", "gruneisen_parameter": 2.1, "slope_cm-1_per_GPa": 4.0, "kinetic_energy_and_motion": "Mn 86%"}, {"frequency_cm-1": 193, "symmetry": "Ag", "allowed_in": "Raman", "gruneisen_parameter": 1.97, "slope_cm-1_per_GPa": 3.8, "kinetic_energy_and_motion": "Mn 86%"}], "bulk_modulus_GPa": 99, "percent_change_of_axes_for_1_percent_of_volume": {"a": 0.34, "c": 0.33}}, "ground_state": {"method": "r²SCAN", "program": "dft", "energy_above_hull_meV_per_atom": 16, "magnetic_order": "antiferromagnetic", "kind_of_order_is_decided_in_this_method": false}, "notes_on_the_results": {"notes": ["If it's really a metal, free electrons largely hide the infrared lines.", "A separate calculation of its harmonic spectrum, by frozen waves, found no imaginary mode at its own wavevectors.", "The remaining notes are on the crystal's structure and ground state.", "The magnetic order is undecided, since the lowest states are too close to rank with confidence."]}, "run_times": {"this_property": ["r²SCAN relaxation in a fixed cell, 5 runs (36 atoms, 196 k-points, spin-polarised): from 2.6 min (1 step) to 5.9 min (4 steps) on 16 vCPUs (AMD EPYC), summing to 20 min.", "r²SCAN finite-difference Γ-point phonons with their ground state, 3 runs (36 atoms, 196 k-points, spin-polarised): 3.2 to 4.5 h each on 32 vCPUs, summing to 11 h.", "Together these used 363 vCPU-hours."]}}